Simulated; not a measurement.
{"series": "Ir(EtCp)(cod)* → Ir(cod)* + (EtCp)* (EtCp is ethylcyclopentadienyl, C7H9) (cod is 1,5-cyclooctadiene, C8H12) on Ir(211)", "what_changes": "the layer that covers the face", "about": "These values are gathered from the members' own records, and the series may have further members that aren't given here. A pair of members is compared in the methods that have both. The methods disagree on it if two put it in opposite orders, each by more than any stated margin, and it's otherwise too close to tell if one is within that margin. Signs are counted likewise. A percentage is null where the mean size is within the margin. Agreement between methods doesn't show that they're right.", "quantities": [{"quantity": "the top above the free molecule, in eV", "methods_and_checks": ["Plane-wave PAW DFT. rev-vdW-DF2 made the structures and vibrations, from starts that learned potentials proposed, and r²SCAN+rVV10, optB88-vdW and RPBE are single points on those structures. optB88-vdW is close kin to rev-vdW-DF2, so their agreement shows little. RPBE has no dispersion, so it binds large fragments too weakly, to the slab and to each other. A star marks what is adsorbed. Energies are electronic, with no zero-point energy unless they say so. PET-MAD ran with D3 dispersion. A covered cell keeps its whole layer, and no barrier to getting through that is counted. Against 15 barriers of small molecules on Ru, Rh, Ir and NiAl, derived from measurements (three are those of functionals that match molecular beams, one of them RPBE), the mean absolute error was 0.41 eV (46% of the mean size) in rev-vdW-DF2, 0.50 (55%) in r²SCAN+rVV10, 0.35 (39%) in optB88-vdW and 0.16 (18%) in RPBE. On average rev-vdW-DF2 put the 7 from the gas 0.56 eV (77%) too low, the 5 splittings on the surface 0.29 eV (31%) too low and the 3 recombinations 0.28 eV (22%) too high. In rev-vdW-DF2, 29 differences between them of over 0.2 eV (0.87 on average) were 58% off, and 86% had the right sign. So rev-vdW-DF2 missed our pass mark (0.2 eV and 25%, with differences under 50% off and 85% right in sign). RPBE met it. Trends between faces are barely tested. No measured case had a halogen, a precursor or a large ligand, or was on Mo or a silicide. That check is of clean faces. Among spectators only two values were checked, water's binding among O on Ru and CO's barrier to burning among O on Rh (with 0.44 of a layer, against the measured 0.5), and the mean absolute error was 0.18 eV (20% of the mean size) in rev-vdW-DF2, 0.33 (37%) in r²SCAN+rVV10, 0.18 (21%) in optB88-vdW and 0.27 (30%) in RPBE. These are too few for a pass."], "members": [{"member": "none", "rev-vdW-DF2": -3.81, "r²SCAN+rVV10": -4.58, "optB88-vdW": -3.63, "RPBE": -0.46}, {"member": "(EtCp)*, 2 in the cell, or 1.1 a nm² (EtCp is ethylcyclopentadienyl, C7H9)", "note": "Its own record lists doubts. ", "r²SCAN+rVV10": -3.13, "optB88-vdW": -2.34, "RPBE": 1.46}, {"member": "H*, 10 in the cell, or 5.5 a nm²", "note": "The reactants are still whole on both sides of this saddle, so it only changes how they're bound. Its own record lists doubts.", "r²SCAN+rVV10": -0.96, "optB88-vdW": -0.52, "RPBE": 1.45}, {"member": "CO*, 14 in the cell, or 7.7 a nm²", "note": "The reactants are still whole on both sides of this saddle, so it only changes how they're bound. Its own record lists doubts.", "rev-vdW-DF2": -0.86, "r²SCAN+rVV10": -1.41, "optB88-vdW": -1.09, "RPBE": 2.19}, {"member": "NH*, 14 in the cell, or 7.7 a nm²", "note": "Its own record lists doubts.", "rev-vdW-DF2": 0.11, "r²SCAN+rVV10": -0.16, "optB88-vdW": -0.2, "RPBE": 2.44}, {"member": "O*, 14 in the cell, or 7.7 a nm²", "note": "On the lowest proposed path DFT couldn't converge this step's saddle, so the barrier is only an estimate, which may be too high or too low. Its own record lists doubts.", "rev-vdW-DF2": -1.3, "r²SCAN+rVV10": -1.87, "optB88-vdW": -1.64, "RPBE": 1.2}]}]}